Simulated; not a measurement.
{"formula": "CaCuAs", "space_group": "P6_3/mmc", "property": "quasiparticle band gap", "method": {"name": "G₀W₀ from HSE06 with the DFT code's correction for the incomplete basis, without phonons or spin–orbit coupling, but for the values that name the coupling", "program": "The DFT code, with the basis correction from", "known_error": "In our tests on 40 compounds of Cu, G₀W₀ from HSE06 with the basis correction and the self-energy's diagonal alone missed 27 measured band gaps by 0.2 eV on average (by 5% in the median) and by 0.9 at worst, and was too wide in 20 and too narrow in 7. It lay from 0.15 eV above to 0.96 eV above the 13 measured optical gaps, which excitons can lower, and differed from them by 14% in the median. Spin–orbit coupling was included in 1 of those tests."}, "notes": ["For the gap with spin–orbit coupling, each band edge is moved as the coupling moves it in r²SCAN.", "Coordinates of k are in the reciprocal axes of the conventional cell."], "values": {"band_gap_eV": 0.87, "gap_type": "indirect", "valence_top_at": "Γ", "conduction_bottom_at": "near k = (0.5, 0, 0.33)", "least_direct_gap_eV": 1.44, "least_direct_gap_at": "Γ", "numerical_error_eV": 0.25, "quasiparticle_weight_at_valence_top": 0.78, "quasiparticle_weight_at_conduction_bottom": 0.79, "gap_between_the_same_states_in_HSE06_eV": 0.52, "gap_between_the_same_states_with_bare_exchange_eV": null, "band_gap_with_spin_orbit_eV": 0.82, "least_direct_gap_with_spin_orbit_eV": 1.4}, "structure": {"cell": {"a": 4.158, "c": 7.945}, "sites": [["Ca", "2a", 0, 0, 0], ["Cu", "2c", "1/3", "2/3", 0.25], ["As", "2d", "1/3", "2/3", 0.75]], "relaxed_in": "r²SCAN", "starting_structure": "a calculated one from the Materials Project"}, "ground_state": {"method": "r²SCAN", "program": "dft", "energy_above_hull_meV_per_atom": 0, "band_gap_eV": 0.12, "magnetic_order": "none"}, "notes_on_the_results": {"notes": ["On 144 k-points, with the screening and the empty bands cut off at 100 eV, G₀W₀'s gap is an unconverged 0.46 eV between the final edge states. Extrapolating the mesh, from 48 and 144 points, changes that by +0.02 eV. The DFT code's own correction for the incomplete basis, taken from two further runs on that finer mesh, one without it and one with it and with the program's own choice of bands and screening cutoff, changes it by +0.38 eV. An edge lies between the mesh's points, where the correction is interpolated. The numerical error is about ±0.25 eV, mostly from the basis. The basis's share of that error isn't measured for this crystal, but is taken as 40% of the correction, and at least 0.25 eV.", "An edge lies at a k-point that only the coarser mesh has, so the gap with bare exchange isn't given.", "The compact d levels of Cu converge very slowly with the basis in GW, so where they form a band edge, the gap rests on the DFT code's correction for that basis, and may be off by a few tenths of an eV.", "As is usual, this G₀W₀ takes only the self-energy's diagonal, and linearises the quasiparticle equation. The weights Z are from the runs without the basis correction.", "The DFT code gives the quasiparticle levels and their correction for the basis, and our own scripts extrapolate them in k-points and interpolate them onto a denser mesh of k-points."]}, "run_times": {"this_property": ["G₀W₀@HSE06 quasiparticle energies with their ground state (6 atoms, 48 k-points, 314 bands, 100 eV screening cutoff): 37 s on 4 vCPUs (AMD EPYC).", "G₀W₀@HSE06 quasiparticle energies with their ground state (6 atoms, 144 k-points, 314 bands, 100 eV screening cutoff): 30 s on 16 vCPUs (AMD EPYC).", "r²SCAN single point with band energies, 2 runs (6 atoms, 256 k-points): 7 s (bands at 23 k-points) and 7 s (bands at 1 k-point) on 4 vCPUs (AMD EPYC).", "G₀W₀@HSE06 quasiparticle energies without the basis correction, with their ground state (6 atoms, 144 k-points, 314 bands, 100 eV screening cutoff): 91 s on 4 vCPUs (Intel Xeon).", "G₀W₀@HSE06 quasiparticle energies with the basis correction, with their ground state (6 atoms, 144 k-points, 217 bands, 100 eV screening cutoff): 85 s on 4 vCPUs (Intel Xeon).", "r²SCAN+SOC single point with band energies (6 atoms, 196 k-points, with a search for the band edges over many further k-points): 8 s on 16 vCPUs (AMD EPYC).", "Together these used 25 vCPU-minutes."]}}